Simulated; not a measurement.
{"formula": "TeCl4", "space_group": "C2/c", "property": "relaxed structure and ground state", "method": {"name": "r²SCAN", "program": "VASP 6.6.1", "in_general": "The crystal is relaxed with density functional theory in VASP, a plane-wave PAW code, using r²SCAN, a meta-GGA functional, with spin. DFT starts from a learned potential's guess (PET-MAD or PET-OMat) where that lies near the starting structure, and from the starting structure too where the guess goes far. A few collinear magnetic orders are tried wherever a moment survives, and the relaxation keeps the starting symmetry unless such an order lowers it. All this is at 0 K, for perfectly ordered crystals, without zero-point energy, spin–orbit coupling, a Hubbard U or long-range dispersion forces. VASP gives the energies, forces and stresses, and our own optimiser moves the atoms and the cell, with the stress corrected for the finite cutoff."}, "values": {"volume_Å3_per_atom": 31.96, "density_g_per_cm3": 2.8, "formation_energy_eV_per_atom": -0.732, "cohesive_energy_eV_per_atom": 2.21, "band_gap_eV": 3.34, "least_direct_gap_eV": 3.39, "magnetic_order": "none"}, "structure": {"cell": {"a": 17.284, "b": 10.711, "c": 15.464, "beta": 116.75}, "sites": [["Te", "8f", 0.0012, 0.2334, 0.3902], ["Te", "8f", 0.1403, 0.48, 0.8191], ["Cl", "8f", 0.0004, 0.4938, 0.8769], ["Cl", "8f", 0.0006, 0.0149, 0.3773], ["Cl", "8f", 0.1093, 0.2417, 0.0618], ["Cl", "8f", 0.1143, 0.2411, 0.5477], ["Cl", "8f", 0.1294, 0.2478, 0.3147], ["Cl", "8f", 0.131, 0.2607, 0.8118], ["Cl", "8f", 0.2413, 0.4926, 0.757], ["Cl", "8f", 0.2432, 0.4851, 0.9827]], "relaxed_in": "r²SCAN", "starting_structure": "a measured one from the Crystallography Open Database", "before_relaxation": {"space_group": "C2/c", "cell": {"a": 17.076, "b": 10.404, "c": 15.252, "beta": 116.82}, "sites": [["Te", "8f", 0.0026, 0.233, 0.3911], ["Te", "8f", 0.1421, 0.4726, 0.819], ["Cl", "8f", 0.0004, 0.4872, 0.8784], ["Cl", "8f", 0.0009, 0.0115, 0.3774], ["Cl", "8f", 0.1064, 0.2408, 0.0585], ["Cl", "8f", 0.1166, 0.2384, 0.5472], ["Cl", "8f", 0.1334, 0.2482, 0.3156], ["Cl", "8f", 0.1339, 0.2503, 0.8107], ["Cl", "8f", 0.2426, 0.4855, 0.7566], ["Cl", "8f", 0.2451, 0.4745, 0.9826]]}}, "measured": ["Measured at an unlisted temperature: a = 17.076 Å, b = 10.404 Å, c = 15.252 Å and β = 116.82° (Buss and Krebs, Inorganic Chemistry 10, 2795, 1971; COD 4344202). The relaxed volume is 5.7% larger. In the measured cell, the relaxed fractional coordinates put every atom within 0.13 Å of its measured place."], "notes_on_the_results": {"notes": ["Relaxed TeCl₄: space group C2/c, 40 atoms in the primitive cell, 31.96 Å³ per atom, 2.80 g/cm³", "Neighbours: Te1 and Te2 have 6 Cl (3 at 2.34 to 2.35 and 3 at 2.91 to 2.95 Å) [TeCl₃ trigonal pyramid]. Cl1 and Cl5 have 3 Te at 2.91 to 2.95 Å. Cl2, Cl3, Cl4, Cl6, Cl7 and Cl8 have 1 Te at 2.34 to 2.35 Å.", "The strongest bonds, judged by their lengths, form separate Te₄Cl₁₆ groups, and the shortest contact between those is Cl–Cl at 3.76 Å.", "Formation energy: −0.732 eV per atom, from trigonal Te (space group P3_121) and Cl₂ molecules.", "Cohesive energy: 2.21 eV per atom, from free atoms. The elements' own are Te 2.27, Cl 1.28. These all leave out spin–orbit coupling, which usually lowers a free atom's energy more than a bound one's, and so would probably lower the crystal's cohesive energy by up to about 0.08 eV per atom.", "Magnetism: no moments survive from a start with parallel spins.", "Band gap (r²SCAN): 3.34 eV, indirect, from a point near k = (0.68, 0, −0.38) to the zone-boundary point k = (0.5, 0.5, 0). The least direct gap is 3.39 eV, at the zone-boundary point k = (0.5, 0.5, 0). Here k is in the reciprocal axes of the conventional cell."]}, "run_times": {"this_calculation": ["The learned potential PET-MAD, first guess at the structure, which DFT may not use (40 atoms): 17 s on 4 vCPUs (AMD EPYC).", "VASP, r²SCAN single point (40 atoms, 9 k-points, spin-polarised, light settings): 7.0 min on 16 vCPUs (AMD EPYC).", "The learned potential PET-OMat, finite-difference Hessian to precondition DFT's relaxation, 2 runs (40 atoms): 17 s each on 4 vCPUs (AMD EPYC).", "VASP, r²SCAN relaxation (40 atoms, 9 k-points, 6 steps): 25 min on 16 vCPUs (AMD EPYC).", "VASP, r²SCAN relaxation (40 atoms, 18 k-points, 3 steps): 22 min on 32 vCPUs (AMD EPYC).", "VASP, r²SCAN single point with band energies (40 atoms, 15 k-points, bands at 75 k-points): 46 min on 16 vCPUs (AMD EPYC).", "Together these used 32 vCPU-hours."]}}